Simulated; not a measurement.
{"formula": "Mg2ZnSn2", "space_group": "Ibam", "property": "electric field gradients and quadrupole couplings", "method": {"name": "r²SCAN", "program": "dft", "known_error": "In our tests on 74 crystals, 83 quadrupole couplings of various elements lay typically 10% from the measured ones, and within 25% four times in five, though small ones can be far off."}, "notes": ["The gradients are for atoms at rest. Vzz is the tensor's principal value of largest size. A coupling is the size of eQVzz/h, for the isotope's tabulated quadrupole moment Q (Stone, IAEA, INDC(NDS)-0833, 2021).", "Spin–orbit coupling is left out, which can move the gradients at and beside Sn. In our tests it moved some heavy elements' by next to nothing, and Bi's in Bi₂Se₃ by over half.", "The remaining notes are on the crystal's structure and ground state.", "r²SCAN puts grey tin, the reference for Sn, about 0.1 eV per atom too far below white tin, the metal (against the real difference in Mehl et al., arXiv:2010.07168). So a metal's formation energy can be about 0.1 eV too high for each Sn atom, as our fit to measured intermetallics also finds, with a wide scatter. That changes its energy above the hull only where elemental Sn is a competing phase."], "caution": "Some of these results are doubtful; see the notes after them.", "values": {"sites": {"Mg": {"Vzz_1e21_V_per_m2": -0.18, "asymmetry": 0.36, "isotope": "25Mg", "quadrupole_coupling_size_MHz": 0.847, "highest_NQR_line_MHz": 0.248}, "Zn": {"Vzz_1e21_V_per_m2": 0.96, "asymmetry": 0.42, "Vzz_axis": "along c (towards a neighbouring Zn)", "isotope": "67Zn", "quadrupole_coupling_size_MHz": 2.84, "highest_NQR_line_MHz": 0.824}, "Sn": {"Vzz_1e21_V_per_m2": -5.43, "asymmetry": 0.09}}}, "structure": {"cell": {"a": 6.843, "b": 11.814, "c": 5.667}, "sites": [["Mg", "8j", 0.1577, 0.4047, 0], ["Zn", "4a", 0, 0, 0.25], ["Sn", "8j", 0.228, 0.1565, 0]], "relaxed_in": "r²SCAN", "starting_structure": "a calculated one from the Alexandria database"}, "ground_state": {"method": "r²SCAN", "program": "dft", "energy_above_hull_meV_per_atom": 135, "magnetic_order": "none"}, "notes_on_the_results": {"notes": ["At Zn, a coarser mesh of k-points changes the gradient by 6%.", "At Mg and Sn, a coarser mesh of k-points may change the gradient by up to a quarter, or by 0.04 × 10²¹ V/m² where it is small."]}, "run_times": {"this_property": ["r²SCAN single point with electric field gradients, 2 runs (10 atoms): 10 s (864 k-points) and 18 s (2,000 k-points) on 16 vCPUs (AMD EPYC)."]}}